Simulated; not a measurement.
{"material": "Cr₃Si on H-terminated diamond(111)", "family": "contacts to diamond", "design": {"semiconductor": "diamond", "face": "(111)", "contact": "Cr3Si", "termination": "H"}, "name": "Cr₃Si on H-terminated diamond(111)", "semiconductor": "diamond", "semiconductor_face": "(111)", "contact": "Cr3Si", "contact_structure": "A15", "contact_space_group": "Pm-3n", "spin": "none, so any magnetic order is left out", "terminating_element": "H", "segregated_element": null, "method": "Periodic cells of alternating semiconductor and contact, each with two interfaces and its own orientation of the contact, which takes the strain. The learned potential PET-MAD chose each cell's endings and arrangement. Our DFT code then relaxed all but the semiconductor's middle in r²SCAN (PAW, 480 eV). A barrier joins r²SCAN's Fermi level to the bulk's HSE06 band edges through the electrostatic potential in that middle, with spin–orbit coupling in the valence edge. It and the interface energy are means of the cell's two interfaces. The interface energy is against the bulk semiconductor and the strained contact, whose strain energy is the learned potential's, at the chemical potentials given, which are in the middle of any range that is left free, and against the pure element for any added atoms. That with no reservoir has each cell at the potentials that favour it least, of those that the two crystals allow. A relaxation has settled once its forces are under 0.12 eV/Å and the next step promises under 0.03 eV, or once they are under 0.35 eV/Å and two steps have gained under 0.03 eV.", "check_against_measurements": {"summary": "This method failed its comparison with measurements on such contacts. Against published hole barriers of 38 contacts on bare or terminated diamond, it was 0.62 eV off (root mean square), and 0.31 eV too high on average. The difference between two contacts or terminations was 0.66 eV off, which ties with the 0.67 eV of predicting none. Compounds and interface energies are unchecked. That comparison came before terminated faces were made to keep their order, and a rerun of most of those cases was no better. The calculated gap is 5.30 eV, against a measured 5.47 (as quoted by Baumann and Nemanich, Journal of Applied Physics 83, 2072, 1998). So these values are this method's, and aren't known to be a real contact's.", "properties": {}}, "notes": ["with one cell, the barrier is that of the arrangement found, and another search could give a different one", "every interface is clean and at 0 K; the search lets the outer 3 to 4 Å of each crystal mix, which for a reactive metal can take up most or all of the contact, as that may be only 11 Å thick", "the search is short and can miss the lowest arrangement, and the barriers have no image lowering or band bending", "the k-mesh is shifted to leave out the zone's centre, so states at a band's very edge aren't sampled; a negative barrier means that the Fermi level lies in the band, and its size is rough", "VASP supplied the band edges' small steps from the k-mesh to the true extrema, and the spin–orbit shift", "each face has one terminating atom for each of its outer atoms, and the search favoured arrangements that keep that layer on it under the contact"], "caution": "Some of these results are doubtful; see the notes after them.", "electron_barrier_eV": 4.84, "hole_barrier_eV": 0.46, "hse06_band_gap_eV": 5.3, "interface_energy_J_per_m2": 1.48, "interface_energy_with_no_reservoir_J_per_m2": 1.89, "values_are": "means over the cells", "cells_without_a_result": 0, "barrier_standard_error_eV": 0.14, "barrier_standard_error_is": "from the 0.14 eV by which such a contact's cells usually scatter", "chemical_potentials_against_the_elements_eV": {"C": 0.0, "Cr": -0.23, "Si": -0.7}, "cells": [{"contact_face": "(110)", "contact_strains_percent": [-0.7, -2.6], "area_angstrom2": 54.9, "formula": "C200H20Cr48Si20", "electron_barrier_eV": 4.84, "hole_barrier_eV": 0.46, "interface_energy_J_per_m2": 1.48, "rough_electron_barriers_at_the_semiconductors_upper_and_lower_faces_from_the_field_in_its_middle_eV": [4.9, 4.77], "k_mesh": [6, 2, 1], "largest_force_eV_per_angstrom": 0.214, "relaxation_settled": true, "thickest_mixed_layer_angstrom": 0.0, "contact_atoms": 68, "contact_atoms_over_3.6_angstrom_from_the_semiconductors": 68, "structure_from_the_learned_potential": {"lattice_angstrom": [[0.0, 4.361, 0.0], [-12.589, 0.0, 0.0], [5.626, -1.5, 40.015]], "species": ["Si", "Si", "Si", "Si", "Cr", "Cr", "Cr", "Cr", "Cr", "Cr", "Cr", "Cr", "Cr", "Cr", "Cr", "Cr", "Si", "Si", "Si", "Si", "H", "H", "H", "H", "H", "H", "H", "H", "H", "H", "C", "C", "C", "C", "C", "C", "C", "C", "C", "C", "C", "C", "C", "C", "C", "C", "C", "C", "C", "C", "C", "C", "C", "C", "C", "C", "C", "C", "C", "C", "C", "C", "C", "C", "C", "C", "C", "C", "C", "C", "C", "C", "C", "C", "C", "C", "C", "C", "C", "C", "C", "C", "C", "C", "C", "C", "C", "C", "C", "C", "C", "C", "C", "C", "C", "C", "C", "C", "C", "C", "C", "C", "C", "C", "C", "C", "C", "C", "C", "C", "C", "C", "C", "C", "C", "C", "C", "C", "C", "C", "C", "C", "C", "C", "C", "C", "C", "C", "C", "C", "C", "C", "C", "C", "C", "C", "C", "C", "C", "C", "C", "C", "C", "C", "C", "C", "C", "C", "C", "C", "C", "C", "C", "C", "C", "C", "C", "C", "C", "C", "C", "C", "C", "C", "C", "C", "C", "C", "C", "C", "C", "C", "C", "C", "C", "C", "C", "C", "C", "C", "C", "C", "C", "C", "C", "C", "C", "C", "C", "C", "C", "C", "C", "C", "C", "C", "C", "C", "C", "C", "C", "C", "C", "C", "C", "C", "C", "C", "C", "C", "C", "C", "C", "C", "C", "C", "C", "C", "C", "C", "C", "C", "C", "C", "C", "C", "C", "C", "C", "C", "H", "H", "H", "H", "H", "H", "H", "H", "H", "H", "Si", "Si", "Si", "Si", "Cr", "Cr", "Cr", "Cr", "Cr", "Cr", "Cr", "Cr", "Cr", "Cr", "Cr", "Cr", "Si", "Si", "Si", "Si", "Cr", "Cr", "Cr", "Cr", "Cr", "Cr", "Cr", "Cr", "Cr", "Cr", "Cr", "Cr", "Si", "Si", "Si", "Si", "Cr", "Cr", "Cr", "Cr", "Cr", "Cr", "Cr", "Cr", "Cr", "Cr", "Cr", "Cr"], "cartesian_positions_angstrom": [[-0.292, 3.297, -17.868], [-6.587, 3.295, -17.868], [-3.431, 1.116, -17.868], [-9.725, 1.114, -17.867], [-2.603, 3.295, -17.057], [-8.898, 3.293, -17.057], [-7.416, 1.114, -17.055], [-1.122, 1.117, -17.055], [-5.011, 4.385, -16.287], [-5.009, 2.203, -16.287], [-11.305, 4.385, -16.287], [-11.303, 2.204, -16.288], [-7.323, 3.293, -15.467], [-1.028, 3.301, -15.468], [-8.985, 1.112, -15.464], [-2.691, 1.119, -15.466], [-0.312, 1.121, -14.743], [-6.606, 1.113, -14.743], [-3.41, 3.301, -14.746], [-9.704, 3.293, -14.746], [-5.026, 4.37, -11.605], [-6.287, 2.187, -11.605], [-2.513, 4.358, -11.601], [-1.262, 2.177, -11.604], [-0.005, 4.365, -11.604], [-8.824, 2.176, -11.61], [-7.555, -0.001, -11.61], [-3.762, 2.18, -11.597], [-11.328, 2.185, -11.614], [-10.077, 0.006, -11.604], [-5.034, 4.361, -10.504], [-6.293, 2.184, -10.506], [-2.516, -0.002, -10.503], [-1.26, 2.181, -10.505], [-12.588, 4.364, -10.505], [-7.555, 0.002, -10.511], [-3.772, 2.18, -10.499], [-8.817, 2.18, -10.511], [-10.075, 0.002, -10.506], [-11.331, 2.182, -10.513], [-2.516, 2.908, -10.015], [0.0, 2.909, -10.019], [-5.031, 2.905, -10.021], [-6.295, 0.728, -10.02], [-3.774, 0.726, -10.019], [-10.073, 2.909, -10.024], [-7.557, 2.907, -10.023], [-8.814, 0.726, -10.024], [-11.329, 0.731, -10.02], [-1.259, 0.728, -10.018], [-6.29, 0.728, -8.477], [-5.034, 2.909, -8.477], [-0.003, 2.91, -8.474], [-2.517, 2.905, -8.47], [-10.075, 2.908, -8.477], [-7.552, 2.91, -8.48], [-3.776, 0.726, -8.472], [-8.808, 0.73, -8.479], [-11.335, 0.73, -8.477], [-1.262, 0.727, -8.473], [-11.333, 3.638, -7.965], [-5.034, 1.455, -7.961], [-7.548, 1.456, -7.964], [-8.813, 3.634, -7.964], [-10.072, 1.451, -7.964], [-3.776, 3.634, -7.96], [-1.26, 3.636, -7.961], [-2.518, 1.453, -7.959], [-0.004, 1.457, -7.963], [-6.293, 3.635, -7.96], [-7.553, 1.453, -6.423], [-11.33, 3.635, -6.424], [-5.04, 1.453, -6.419], [-10.075, 1.454, -6.421], [-8.811, 3.63, -6.421], [-2.521, 1.454, -6.418], [-1.259, 3.632, -6.42], [-3.775, 3.632, -6.417], [-6.296, 3.635, -6.42], [0.0, 1.454, -6.42], [-10.069, 0.0, -5.91], [-11.331, 2.182, -5.907], [-8.813, 2.176, -5.908], [-3.781, 2.178, -5.904], [-7.554, -0.001, -5.907], [-6.298, 2.182, -5.904], [-2.517, 4.36, -5.908], [-0.001, 4.36, -5.906], [-5.036, 4.359, -5.907], [-1.259, 2.179, -5.909], [-11.332, 2.184, -4.369], [-3.775, 2.182, -4.365], [-10.074, 0.002, -4.37], [-8.817, 2.184, -4.369], [-2.517, 0.004, -4.368], [-6.296, 2.182, -4.365], [-7.558, 4.363, -4.369], [-12.588, 4.363, -4.367], [-5.037, 4.361, -4.366], [-1.258, 2.182, -4.369], [-3.777, 0.726, -3.854], [-5.036, 2.906, -3.853], [-1.257, 0.729, -3.856], [-2.515, 2.91, -3.854], [-11.331, 0.731, -3.855], [-0.001, 2.911, -3.854], [-8.816, 0.73, -3.854], [-10.075, 2.911, -3.852], [-6.299, 0.727, -3.855], [-7.556, 2.91, -3.854], [-3.777, 0.727, -2.313], [-5.036, 2.907, -2.313], [-1.259, 0.727, -2.313], [-2.518, 2.907, -2.313], [-11.33, 0.727, -2.313], [0.0, 2.907, -2.313], [-8.812, 0.727, -2.313], [-10.071, 2.907, -2.313], [-6.294, 0.727, -2.313], [-7.553, 2.907, -2.313], [-2.518, 1.454, -1.799], [-3.777, 3.634, -1.799], [0.0, 1.454, -1.799], [-1.259, 3.634, -1.799], [-10.071, 1.454, -1.799], [-11.33, 3.634, -1.799], [-7.553, 1.454, -1.799], [-8.812, 3.634, -1.799], [-5.036, 1.454, -1.799], [-6.294, 3.634, -1.799], [-2.518, 1.454, -0.257], [-3.777, 3.634, -0.257], [0.0, 1.454, -0.257], [-1.259, 3.634, -0.257], [-10.071, 1.454, -0.257], [-11.33, 3.634, -0.257], [-7.553, 1.454, -0.257], [-8.812, 3.634, -0.257], [-5.036, 1.454, -0.257], [-6.294, 3.634, -0.257], [-1.259, 2.18, 0.257], [-2.518, 4.361, 0.257], [-11.33, 2.18, 0.257], [0.0, 4.361, 0.257], [-8.812, 2.18, 0.257], [-10.071, 4.361, 0.257], [-6.294, 2.18, 0.257], [-7.553, 4.361, 0.257], [-3.777, 2.18, 0.257], [-5.036, 4.361, 0.257], [-1.259, 2.18, 1.799], [-2.518, 4.361, 1.799], [-11.33, 2.18, 1.799], [0.0, 4.361, 1.799], [-8.812, 2.18, 1.799], [-10.071, 4.361, 1.799], [-6.294, 2.18, 1.799], [-7.553, 4.361, 1.799], [-3.777, 2.18, 1.799], [-5.036, 4.361, 1.799], [0.0, 2.907, 2.313], [-1.259, 0.727, 2.313], [-10.071, 2.907, 2.313], [-11.33, 0.727, 2.313], [-7.553, 2.907, 2.313], [-8.812, 0.727, 2.313], [-5.036, 2.907, 2.313], [-6.294, 0.727, 2.313], [-2.518, 2.907, 2.313], [-3.777, 0.727, 2.313], [0.001, 2.907, 3.854], [-1.257, 0.726, 3.855], [-10.071, 2.906, 3.853], [-11.328, 0.727, 3.853], [-7.555, 2.91, 3.854], [-8.813, 0.727, 3.854], [-5.034, 2.91, 3.853], [-6.297, 0.728, 3.853], [-2.516, 2.909, 3.856], [-3.776, 0.729, 3.854], [-10.071, 1.454, 4.365], [-8.814, 3.635, 4.366], [-2.515, 1.454, 4.367], [-12.586, 1.453, 4.366], [-7.555, 1.455, 4.365], [-1.256, 3.634, 4.368], [-3.776, 3.636, 4.366], [-11.329, 3.634, 4.367], [-5.037, 1.455, 4.367], [-6.294, 3.635, 4.367], [-8.814, 3.63, 5.905], [-10.072, 1.453, 5.904], [-12.588, 1.45, 5.906], [-1.258, 3.634, 5.908], [-2.517, 1.457, 5.908], [-7.554, 1.454, 5.905], [-3.778, 3.635, 5.908], [-5.04, 1.456, 5.908], [-11.328, 3.631, 5.908], [-6.295, 3.636, 5.908], [-11.331, 2.178, 6.417], [-8.813, 2.177, 6.418], [-10.07, 4.361, 6.416], [-3.779, 2.18, 6.42], [-7.557, 4.361, 6.416], [-12.585, 4.358, 6.418], [-1.255, 2.179, 6.422], [-6.298, 2.183, 6.419], [-2.517, 4.362, 6.422], [-5.037, 0.003, 6.42], [-11.33, 2.179, 7.962], [-8.812, 2.18, 7.961], [-10.072, 4.36, 7.961], [-0.002, 4.359, 7.963], [-7.552, 4.36, 7.962], [-2.52, 4.356, 7.967], [-3.778, 2.178, 7.967], [-6.294, 2.178, 7.963], [-5.037, 4.36, 7.965], [-1.261, 2.178, 7.968], [-10.072, 2.906, 8.446], [-11.332, 0.726, 8.445], [-0.0, 2.905, 8.446], [-7.553, 2.906, 8.449], [-8.812, 0.726, 8.447], [-1.262, 0.723, 8.45], [-2.52, 2.904, 8.457], [-3.778, 0.724, 8.449], [-5.037, 2.907, 8.451], [-6.295, 0.725, 8.451], [-10.078, 2.908, 9.545], [-11.339, 0.728, 9.544], [-0.004, 2.908, 9.545], [-7.548, 2.905, 9.547], [-6.289, 0.723, 9.55], [-1.262, 0.724, 9.549], [-8.809, 0.718, 9.548], [-2.518, 2.902, 9.558], [-5.035, 2.909, 9.55], [-3.777, 0.73, 9.548], [-0.938, 3.974, 12.649], [-7.233, 3.98, 12.649], [-10.421, 1.794, 12.65], [-4.127, 1.8, 12.65], [-6.509, 1.799, 13.372], [-0.215, 1.793, 13.373], [-4.85, 3.98, 13.373], [-11.144, 3.975, 13.374], [-2.534, 2.885, 14.197], [-2.533, 0.705, 14.197], [-8.828, 2.884, 14.197], [-8.827, 0.706, 14.198], [-11.235, 1.796, 14.962], [-4.94, 1.798, 14.962], [-0.126, 3.976, 14.962], [-6.42, 3.977, 14.962], [-0.954, 1.796, 15.776], [-7.248, 1.797, 15.776], [-10.405, 3.976, 15.777], [-4.111, 3.977, 15.777], [-9.607, 1.794, 16.567], [-3.313, 1.795, 16.567], [-8.048, 3.977, 16.57], [-1.754, 3.976, 16.57], [-5.681, 2.886, 17.372], [-11.975, 2.885, 17.372], [-5.68, 0.706, 17.373], [-11.974, 0.706, 17.373], [-8.046, 1.796, 18.155], [-1.752, 1.796, 18.155], [-9.609, 3.976, 18.156], [-3.315, 3.976, 18.156], [-7.253, 3.977, 18.961], [-0.959, 3.976, 18.961], [-4.106, 1.796, 18.961], [-10.4, 1.796, 18.961], [-6.463, 1.794, 19.768], [-0.169, 1.794, 19.768], [-4.897, 3.976, 19.77], [-11.191, 3.976, 19.77], [-2.532, 2.884, 20.553], [-8.827, 2.885, 20.553], [-2.532, 0.705, 20.554], [-8.826, 0.706, 20.553], [-4.9, 1.795, 21.354], [-11.194, 1.796, 21.354], [-6.458, 3.976, 21.355], [-0.163, 3.975, 21.355]]}, "structure_relaxed_in_r2scan": {"lattice_angstrom": [[0.0, 4.361, 0.0], [-12.589, 0.0, 0.0], [5.621, -1.501, 39.966]], "species": ["Si", "Si", "Si", "Si", "Cr", "Cr", "Cr", "Cr", "Cr", "Cr", "Cr", "Cr", "Cr", "Cr", "Cr", "Cr", "Si", "Si", "Si", "Si", "H", "H", "H", "H", "H", "H", "H", "H", "H", "H", "C", "C", "C", "C", "C", "C", "C", "C", "C", "C", "C", "C", "C", "C", "C", "C", "C", "C", "C", "C", "C", "C", "C", "C", "C", "C", "C", "C", "C", "C", "C", "C", "C", "C", "C", "C", "C", "C", "C", "C", "C", "C", "C", "C", "C", "C", "C", "C", "C", "C", "C", "C", "C", "C", "C", "C", "C", "C", "C", "C", "C", "C", "C", "C", "C", "C", "C", "C", "C", "C", "C", "C", "C", "C", "C", "C", "C", "C", "C", "C", "C", "C", "C", "C", "C", "C", "C", "C", "C", "C", "C", "C", "C", "C", "C", "C", "C", "C", "C", "C", "C", "C", "C", "C", "C", "C", "C", "C", "C", "C", "C", "C", "C", "C", "C", "C", "C", "C", "C", "C", "C", "C", "C", "C", "C", "C", "C", "C", "C", "C", "C", "C", "C", "C", "C", "C", "C", "C", "C", "C", "C", "C", "C", "C", "C", "C", "C", "C", "C", "C", "C", "C", "C", "C", "C", "C", "C", "C", "C", "C", "C", "C", "C", "C", "C", "C", "C", "C", "C", "C", "C", "C", "C", "C", "C", "C", "C", "C", "C", "C", "C", "C", "C", "C", "C", "C", "C", "C", "C", "C", "C", "C", "C", "C", "C", "C", "C", "C", "C", "C", "H", "H", "H", "H", "H", "H", "H", "H", "H", "H", "Si", "Si", "Si", "Si", "Cr", "Cr", "Cr", "Cr", "Cr", "Cr", "Cr", "Cr", "Cr", "Cr", "Cr", "Cr", "Si", "Si", "Si", "Si", "Cr", "Cr", "Cr", "Cr", "Cr", "Cr", "Cr", "Cr", "Cr", "Cr", "Cr", "Cr", "Si", "Si", "Si", "Si", "Cr", "Cr", "Cr", "Cr", "Cr", "Cr", "Cr", "Cr", "Cr", "Cr", "Cr", "Cr"], "cartesian_positions_angstrom": [[-0.289, 3.296, -17.847], [-6.583, 3.296, -17.847], [-3.429, 1.116, -17.847], [-9.723, 1.116, -17.847], [-2.587, 3.296, -17.037], [-8.882, 3.296, -17.037], [-7.425, 1.116, -17.037], [-1.13, 1.116, -17.037], [-5.006, 4.387, -16.265], [-5.006, 2.206, -16.265], [-11.3, 4.386, -16.265], [-11.3, 2.206, -16.265], [-7.334, 3.296, -15.404], [-1.04, 3.296, -15.403], [-8.972, 1.116, -15.404], [-2.678, 1.116, -15.403], [-0.31, 1.116, -14.759], [-6.604, 1.116, -14.759], [-3.408, 3.296, -14.759], [-9.702, 3.297, -14.759], [-5.042, 4.366, -11.627], [-6.294, 2.18, -11.617], [-2.518, 4.358, -11.624], [-1.262, 2.182, -11.62], [0.006, 4.359, -11.619], [-8.805, 2.175, -11.62], [-7.558, -0.008, -11.621], [-3.788, 2.178, -11.622], [-11.322, 2.181, -11.625], [-10.06, -0.002, -11.615], [-5.036, 4.36, -10.525], [-6.293, 2.179, -10.515], [-2.517, 0.001, -10.522], [-1.259, 2.178, -10.519], [-12.59, 4.358, -10.517], [-7.551, -0.004, -10.52], [-3.776, 2.181, -10.519], [-8.809, 2.178, -10.518], [-10.07, -0.001, -10.513], [-11.333, 2.18, -10.522], [-2.516, 2.908, -10.031], [-0.003, 2.905, -10.031], [-5.036, 2.908, -10.031], [-6.293, 0.726, -10.033], [-3.778, 0.726, -10.032], [-10.072, 2.902, -10.032], [-7.551, 2.906, -10.031], [-8.808, 0.725, -10.032], [-11.333, 0.727, -10.033], [-1.259, 0.727, -10.031], [-6.292, 0.724, -8.481], [-5.04, 2.906, -8.479], [-0.001, 2.902, -8.482], [-2.516, 2.91, -8.481], [-10.072, 2.906, -8.48], [-7.552, 2.904, -8.48], [-3.776, 0.725, -8.482], [-8.812, 0.723, -8.481], [-11.329, 0.726, -8.481], [-1.26, 0.725, -8.483], [-11.332, 3.632, -7.966], [-5.034, 1.453, -7.969], [-7.552, 1.451, -7.967], [-8.811, 3.632, -7.965], [-10.069, 1.453, -7.965], [-3.779, 3.632, -7.967], [-1.256, 3.634, -7.967], [-2.518, 1.455, -7.967], [-0.001, 1.449, -7.964], [-6.296, 3.634, -7.965], [-7.555, 1.452, -6.425], [-11.33, 3.633, -6.426], [-5.038, 1.456, -6.428], [-10.075, 1.454, -6.424], [-8.811, 3.632, -6.424], [-2.518, 1.453, -6.426], [-1.254, 3.634, -6.428], [-3.774, 3.632, -6.426], [-6.294, 3.632, -6.425], [-0.002, 1.454, -6.424], [-10.071, 0.0, -5.911], [-11.334, 2.181, -5.909], [-8.814, 2.179, -5.909], [-3.777, 2.18, -5.91], [-7.552, -0.0, -5.912], [-6.297, 2.181, -5.911], [-2.515, 4.36, -5.911], [0.002, 4.362, -5.91], [-5.034, 4.362, -5.914], [-1.261, 2.182, -5.911], [-11.33, 2.179, -4.367], [-3.776, 2.179, -4.367], [-10.071, -0.003, -4.366], [-8.813, 2.179, -4.365], [-2.518, -0.002, -4.366], [-6.294, 2.179, -4.367], [-7.557, 4.358, -4.369], [-12.588, 4.361, -4.368], [-5.036, 4.36, -4.369], [-1.257, 2.179, -4.368], [-3.776, 0.727, -3.853], [-5.034, 2.907, -3.855], [-1.259, 0.727, -3.853], [-2.516, 2.906, -3.854], [-11.329, 0.727, -3.854], [0.001, 2.908, -3.854], [-8.813, 0.726, -3.854], [-10.072, 2.906, -3.853], [-6.298, 0.726, -3.855], [-7.553, 2.907, -3.855], [-3.777, 0.727, -2.313], [-5.036, 2.907, -2.313], [-1.259, 0.727, -2.313], [-2.518, 2.907, -2.313], [-11.33, 0.727, -2.313], [0.0, 2.907, -2.313], [-8.812, 0.727, -2.313], [-10.071, 2.907, -2.313], [-6.294, 0.727, -2.313], [-7.553, 2.907, -2.313], [-2.518, 1.454, -1.799], [-3.777, 3.634, -1.799], [0.0, 1.454, -1.799], [-1.259, 3.634, -1.799], [-10.071, 1.454, -1.799], [-11.33, 3.634, -1.799], [-7.553, 1.454, -1.799], [-8.812, 3.634, -1.799], [-5.036, 1.454, -1.799], [-6.294, 3.634, -1.799], [-2.518, 1.454, -0.257], [-3.777, 3.634, -0.257], [0.0, 1.454, -0.257], [-1.259, 3.634, -0.257], [-10.071, 1.454, -0.257], [-11.33, 3.634, -0.257], [-7.553, 1.454, -0.257], [-8.812, 3.634, -0.257], [-5.036, 1.454, -0.257], [-6.294, 3.634, -0.257], [-1.259, 2.18, 0.257], [-2.518, 4.361, 0.257], [-11.33, 2.18, 0.257], [0.0, 4.361, 0.257], [-8.812, 2.18, 0.257], [-10.071, 4.361, 0.257], [-6.294, 2.18, 0.257], [-7.553, 4.361, 0.257], [-3.777, 2.18, 0.257], [-5.036, 4.361, 0.257], [-1.259, 2.18, 1.799], [-2.518, 4.361, 1.799], [-11.33, 2.18, 1.799], [0.0, 4.361, 1.799], [-8.812, 2.18, 1.799], [-10.071, 4.361, 1.799], [-6.294, 2.18, 1.799], [-7.553, 4.361, 1.799], [-3.777, 2.18, 1.799], [-5.036, 4.361, 1.799], [0.0, 2.907, 2.313], [-1.259, 0.727, 2.313], [-10.071, 2.907, 2.313], [-11.33, 0.727, 2.313], [-7.553, 2.907, 2.313], [-8.812, 0.727, 2.313], [-5.036, 2.907, 2.313], [-6.294, 0.727, 2.313], [-2.518, 2.907, 2.313], [-3.777, 0.727, 2.313], [-0.002, 2.907, 3.854], [-1.259, 0.728, 3.854], [-10.074, 2.908, 3.856], [-11.329, 0.726, 3.854], [-7.552, 2.907, 3.856], [-8.813, 0.727, 3.854], [-5.036, 2.909, 3.856], [-6.293, 0.728, 3.855], [-2.517, 2.907, 3.853], [-3.777, 0.726, 3.854], [-10.071, 1.454, 4.369], [-8.813, 3.634, 4.368], [-2.519, 1.455, 4.367], [-12.588, 1.454, 4.368], [-7.553, 1.454, 4.369], [-1.26, 3.636, 4.368], [-3.775, 3.634, 4.367], [-11.332, 3.635, 4.372], [-5.034, 1.456, 4.368], [-6.295, 3.637, 4.372], [-8.811, 3.634, 5.912], [-10.07, 1.454, 5.911], [-12.589, 1.458, 5.91], [-1.258, 3.634, 5.911], [-2.52, 1.454, 5.91], [-7.555, 1.454, 5.911], [-3.78, 3.636, 5.908], [-5.037, 1.458, 5.91], [-11.33, 3.633, 5.914], [-6.296, 3.633, 5.914], [-11.328, 2.18, 6.422], [-8.813, 2.181, 6.421], [-10.07, 4.362, 6.422], [-3.778, 2.184, 6.421], [-7.554, 4.364, 6.422], [-12.589, 4.365, 6.423], [-1.261, 2.18, 6.423], [-6.298, 2.18, 6.422], [-2.52, 4.36, 6.422], [-5.037, 0.005, 6.422], [-11.33, 2.179, 7.969], [-8.811, 2.18, 7.97], [-10.07, 4.361, 7.971], [-0.003, 4.36, 7.971], [-7.553, 4.361, 7.971], [-2.52, 4.361, 7.971], [-3.78, 2.181, 7.97], [-6.295, 2.18, 7.97], [-5.038, 4.36, 7.972], [-1.262, 2.181, 7.972], [-10.07, 2.907, 8.452], [-11.331, 0.725, 8.455], [-0.001, 2.906, 8.454], [-7.553, 2.908, 8.456], [-8.812, 0.727, 8.456], [-1.262, 0.727, 8.455], [-2.521, 2.908, 8.458], [-3.779, 0.727, 8.456], [-5.038, 2.908, 8.458], [-6.295, 0.727, 8.461], [-10.066, 2.915, 9.555], [-11.33, 0.724, 9.557], [-0.002, 2.904, 9.555], [-7.552, 2.907, 9.558], [-6.293, 0.724, 9.563], [-1.263, 0.731, 9.558], [-8.812, 0.724, 9.559], [-2.521, 2.904, 9.561], [-5.043, 2.911, 9.56], [-3.782, 0.727, 9.558], [-0.935, 3.976, 12.638], [-7.229, 3.976, 12.638], [-10.425, 1.796, 12.638], [-4.13, 1.795, 12.638], [-6.498, 1.795, 13.283], [-0.204, 1.795, 13.282], [-4.861, 3.976, 13.283], [-11.156, 3.976, 13.282], [-2.532, 2.886, 14.144], [-2.532, 0.705, 14.144], [-8.827, 2.885, 14.144], [-8.827, 0.706, 14.144], [-11.246, 1.796, 14.916], [-4.951, 1.795, 14.916], [-0.114, 3.976, 14.916], [-6.408, 3.976, 14.916], [-0.956, 1.796, 15.727], [-7.25, 1.795, 15.727], [-10.404, 3.976, 15.726], [-4.109, 3.976, 15.727], [-9.609, 1.795, 16.531], [-3.315, 1.795, 16.531], [-8.044, 3.976, 16.531], [-1.75, 3.976, 16.531], [-5.68, 2.885, 17.326], [-11.974, 2.885, 17.326], [-5.68, 0.705, 17.326], [-11.974, 0.706, 17.326], [-8.045, 1.795, 18.12], [-1.751, 1.796, 18.12], [-9.608, 3.976, 18.12], [-3.314, 3.976, 18.12], [-7.253, 3.976, 18.923], [-0.959, 3.976, 18.923], [-4.106, 1.795, 18.924], [-10.4, 1.795, 18.924], [-6.461, 1.795, 19.727], [-0.166, 1.795, 19.727], [-4.898, 3.976, 19.727], [-11.192, 3.976, 19.727], [-2.532, 2.885, 20.52], [-8.827, 2.885, 20.52], [-2.532, 0.706, 20.52], [-8.827, 0.705, 20.52], [-4.897, 1.795, 21.315], [-11.191, 1.796, 21.315], [-6.462, 3.976, 21.315], [-0.167, 3.976, 21.315]]}}], "notes_on_the_results": {"notes": ["at hole barriers under 0.59 eV the Fermi level is inside r²SCAN's own valence band, whose holes may hold the barrier up", "the search could add or remove atoms at the chemical potentials given, as if from a reservoir, and the interface energy includes what that gained; had the two crystals been their only source, with pure elements left over, the same cells would give 1.89 J/m², or less if those elements reacted in turn"]}, "run_times": ["structure search with the learned potential PET-MAD, 5 runs (181 to 301 atoms): 1,641 to 2,573 s each on 16 vCPUs (AMD EPYC, Intel Xeon).", "r²SCAN relaxation in our DFT code (288 atoms): 520 s on 16 vCPUs (AMD EPYC).", "r²SCAN single point in our DFT code (288 atoms): 1,911 s on 16 vCPUs (AMD EPYC)."]}